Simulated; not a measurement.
{"formula": "NaFeAs", "space_group": "P4/nmm", "property": "infrared spectrum", "method": {"name": "r²SCAN, from the harmonic vibrations at Γ and the Born charges, with those charges from Berry phases, and with the electronic permittivity in PBEsol+U (U = 3.5 eV on Fe)", "program": "dft", "known_error": "In our tests of r²SCAN on 200 measured infrared and Raman lines of 41 crystals, half of the frequencies were within 1.6% and nine in ten within 7%, soft ones worst, but no intensity was compared with a measurement; none of those tests was on a magnet."}, "notes": ["By symmetry, the optical modes are 2A1g + B1g + 3Eg, seen in Raman spectra alone; and 2A2u + 2Eu, seen in infrared spectra alone.", "Only a few kinds of bond are examined in naming a mode's motion, so it may also stretch others.", "The magnetic order has less symmetry than the atoms, and the modes are averaged over its domains, so any splitting that it causes is left out.", "The lines are at their harmonic, transverse frequencies. Stability away from Γ wasn't calculated. Intensities are areas, averaged over directions and for a mole of the formula as it's written. A relative one has the largest as 100, and is null where symmetry forbids the line. Brackets give the direction of the field that is absorbed. Only the main shares of the kinetic energy are given.", "The remaining notes are on the crystal's structure and ground state.", "In square sheets of Fe in tetrahedra, r²SCAN gives moments that are too large, and often a gap. Real crystals with such sheets are mostly metals, with smaller moments or, as in FeSe and LiFeAs, no magnetic order.", "r²SCAN can choose the wrong magnetic order, or give one to a crystal that really has none."], "caution": "Some of these results are doubtful; see the notes after them.", "values": {"infrared_active_lines": 4, "strongest_line_cm-1": 218, "its_intensity_km_per_mol": 128, "total_intensity_km_per_mol": 341, "highest_polar_longitudinal_frequency_cm-1": 258, "lines": [{"frequency_cm-1": 110, "symmetry": "Eg", "relative_intensity": null, "raman_active": true, "kinetic_energy": "As 62%, Fe 28%"}, {"frequency_cm-1": 151, "symmetry": "Eu (⊥ c)", "relative_intensity": 75, "raman_active": false, "kinetic_energy": "Na 82%"}, {"frequency_cm-1": 164, "symmetry": "Eg", "relative_intensity": null, "raman_active": true, "kinetic_energy": "Na 84%, Fe 15%"}, {"frequency_cm-1": 170, "symmetry": "A2u (∥ c)", "relative_intensity": 90, "raman_active": false, "kinetic_energy": "Na 82%, As 16%"}, {"frequency_cm-1": 176, "symmetry": "A1g", "relative_intensity": null, "raman_active": true, "kinetic_energy": "As 93%"}, {"frequency_cm-1": 187, "symmetry": "A1g", "relative_intensity": null, "raman_active": true, "kinetic_energy": "Na 93%"}, {"frequency_cm-1": 199, "symmetry": "B1g", "relative_intensity": null, "raman_active": true, "kinetic_energy": "Fe 100%", "motion": "stretches Fe–As"}, {"frequency_cm-1": 218, "symmetry": "Eu (⊥ c)", "relative_intensity": 100, "raman_active": false, "kinetic_energy": "Fe 49%, As 48%", "motion": "stretches Fe–As"}, {"frequency_cm-1": 242, "symmetry": "Eg", "relative_intensity": null, "raman_active": true, "kinetic_energy": "Fe 56%, As 37%", "motion": "stretches Fe–As"}, {"frequency_cm-1": 257, "symmetry": "A2u (∥ c)", "relative_intensity": 3, "raman_active": false, "kinetic_energy": "Fe 62%, As 35%", "motion": "stretches Fe–As"}]}, "structure": {"origin_choice": 2, "cell": {"a": 4.044, "c": 6.919}, "sites": [["Na", "2c", 0.25, 0.25, 0.3514], ["Fe", "2a", 0.75, 0.25, 0], ["As", "2c", 0.25, 0.25, 0.7939]], "relaxed_in": "r²SCAN", "starting_structure": "a calculated one from the Materials Project"}, "ground_state": {"method": "r²SCAN", "program": "dft", "energy_above_hull_meV_per_atom": 0, "magnetic_order": "antiferromagnetic"}, "notes_on_the_results": {"notes": ["HSE06 gave no electronic permittivity. The electrons, or their response, did not reach self-consistency. So PBEsol stood in for HSE06, with a U of 3.5 eV on Fe. In our tests PBEsol+U's value was 8 to 34% above HSE06's in seven magnets, and 81% in one with a narrow gap, so it doesn't compare well with another crystal's in HSE06.", "The second strongest line, at 170 cm⁻¹, is 90% as strong as the strongest, so a small error could make them change places.", "The Born charges, as means over directions and each element's atoms, are 1.26 for Na, 0.49 for Fe and −1.75 for As. A line's dipole needn't follow from the mean Born charges, since their principal values run from 0.06 to 0.70 for Fe.", "The remaining notes are on the crystal's structure and ground state.", "Learned potentials relaxed some other structures of this formula and put them higher, and DFT didn't calculate them, so one may still be lower.", "In its magnetic order, a distortion strains the crystal by up to 1.6%, which is averaged out in the structure that is given."]}, "run_times": {"this_property": ["r²SCAN finite-difference Γ-point phonons with their ground state (12 atoms, 160 k-points, spin-polarised): 2.5 min on 16 vCPUs (AMD EPYC).", "r²SCAN single point with Berry-phase polarisation, 9 runs (12 atoms, 7×7×7 k-mesh, spin-polarised): 12 to 66 s each on 16 vCPUs (AMD EPYC), summing to 6.6 min.", "HSE06 single point (12 atoms, 32 k-points, spin-polarised): 23 s on 16 vCPUs (AMD EPYC).", "HSE06 DFPT permittivity and Born charges with their ground state, stopped by an error, 2 runs (12 atoms, 32 k-points, spin-polarised): 5.8 to 6.6 min each on 32 vCPUs (AMD EPYC).", "PBEsol+U single point, 2 runs (12 atoms, spin-polarised): 9 s (48 k-points) and 22 s (160 k-points) on 4 vCPUs (AMD EPYC).", "PBEsol+U single point with band energies (12 atoms, 160 k-points, bands at 108 k-points, spin-polarised): 15 s on 16 vCPUs (AMD EPYC).", "PBEsol+U single point with band energies (12 atoms, 160 k-points, bands at 24 k-points, spin-polarised): 27 s on 4 vCPUs (AMD EPYC).", "PBEsol+U DFPT permittivity and Born charges with their ground state (12 atoms, 160 k-points, further k-points of its own for the field's response, spin-polarised): 2.0 min on 16 vCPUs (AMD EPYC).", "Together these used 9.8 vCPU-hours."]}}